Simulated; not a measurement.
{"formula": "Ca8P5", "space_group": "Amm2", "property": "Bader charges", "method": {"name": "r²SCAN+rVV10, with Bader's analysis of the density", "program": "our DFT code", "known_error": "In our tests on over 100 crystals, our DFT code's and VASP's mean charges of an element differed by 0.01 e in the median, and by about 0.3 e at most, in perchlorates, where our DFT code's match a calculation with all the electrons."}, "notes": ["Sites are numbered by element in the order of the structure's list, and are given only where an element's atoms differ by 0.05 e or more.", "A Bader charge is not an oxidation state: in a salt it's usually smaller, and in an alloy it also counts how the atoms share the space.", "Our own script averages the atoms' charges, and gives any maximum of the density on a bond between two like atoms of a non-metal or metalloid to those atoms.", "Electrons between the atoms, as in an electride, count as an atom's unless the density has a maximum there.", "The remaining notes are on the crystal's structure and ground state.", "r²SCAN+rVV10 can give a metal moments that are too large, or that the real one lacks, and can choose the wrong order."], "caution": "The crystal's structure or ground state is in some doubt; see the notes after the results.", "structure": {"cell": {"a": 4.177, "b": 20.509, "c": 7.666}, "sites": [["Ca", "2a", 0, 0, 0], ["Ca", "2b", 0.5, 0, 0.369], ["Ca", "4d", 0, 0.105, 0.6467], ["Ca", "4d", 0, 0.2292, 0.3806], ["Ca", "4e", 0.5, 0.1492, 0.0545], ["P", "2b", 0.5, 0, 0.7521], ["P", "4d", 0, 0.0947, 0.2626], ["P", "4e", 0.5, 0.2095, 0.6742]], "relaxed_in": "r²SCAN+rVV10", "starting_structure": "a calculated one from the Open Quantum Materials Database"}, "values": {"mean_charges_e": {"Ca": 1.36, "P": -2.18}, "charges_of_unlike_sites_e": {"Ca1": 1.32, "Ca2": 1.4, "Ca3": 1.36, "Ca4": 1.38, "Ca5": 1.34}, "mean_basin_volumes_Å3": {"Ca": 15.3, "P": 41.1}}, "ground_state": {"method": "r²SCAN+rVV10", "program": "our DFT code", "energy_above_hull_meV_per_atom": 33, "magnetic_order": "ferromagnetic", "kind_of_order_is_decided_in_this_method": false}, "notes_on_the_results": {"notes": ["The remaining notes are on the crystal's structure and ground state.", "The magnetic order is undecided, since no order with opposed spins was tried."]}, "run_times": {"this_property": ["Our DFT code, r²SCAN+rVV10 single point with Bader charges (13 atoms, 280 k-points, spin-polarised): 72 s on 16 vCPUs (AMD EPYC)."]}}